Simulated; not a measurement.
{"formula": "LiCeSnBr6", "space_group": "P-31c", "property": "refractive index and optical absorption", "method": {"name": "r²SCAN+U by independent particles, moved to HSE06's gap, without excitons, local fields, phonons or spin–orbit coupling", "program": "dft", "known_error": "We have no test on magnets, and in our tests on 54 other crystals with direct gaps over 1.2 eV, it missed the refractive index measured below the gap by 3% on average."}, "notes": ["In a magnet one shift for all transitions is crude, and those within an ion's own shell, which colour many such crystals, are missing. r²SCAN+U misplaces the f levels of Ce, so the transitions from or to them are unreliable.", "Spin–orbit coupling, which is left out, splits a partly filled f shell, and may change the gap and this spectrum markedly.", "The onsets share the error of HSE06's gap. We have no test on such magnets, and in our tests on 44 magnetic insulators of 3d metals HSE06 missed the measured gap by 0.7 eV on average.", "The remaining notes are on the crystal's structure and ground state.", "In our tests on UO₂, CeO₂ and CeF₃, the gap in r²SCAN+U was about 1 to 3 eV too narrow (against the measured gaps in Chen and Kaltsoyannis, J. Phys. Chem. C 126, 11426, 2022; Lukens et al., Chemical Science, 2023; and Itoh et al., Journal of Luminescence, 2009).", "r²SCAN+U can choose the wrong magnetic order, or give one to a crystal that really has none."], "caution": "The crystal's structure or ground state is in some doubt; see the notes after the results.", "structure": {"cell": {"a": 7.181, "c": 13.099}, "sites": [["Li", "2c", "1/3", "2/3", 0.25], ["Ce", "2d", "2/3", "1/3", 0.25], ["Sn", "2b", 0, 0, 0], ["Br", "12i", 0.0165, 0.3543, 0.1272]], "relaxed_in": "r²SCAN+U (U = 1 eV on Ce)", "starting_structure": "a calculated one from the Alexandria database"}, "values": {"refractive_index_at_long_wavelengths": 1.94, "electronic_permittivity": 3.75, "refractive_index_at_589_nm": 1.99, "refractive_index_at_589_nm_by_polarisation": {"across c": 2.0, "along c": 1.99}, "birefringence_at_long_wavelengths": 0.014, "birefringence_at_589_nm": 0.013, "abbe_number": 23, "onset_of_direct_absorption_at_1_per_μm_eV": 4.3, "onset_above_band_gap_eV": 0.76, "onset_of_direct_absorption_at_10_per_μm_eV": 4.98, "direct_absorption_at_589_nm_per_μm": 0, "efficiency_of_an_ideal_solar_cell_0.5_μm_thick_by_direct_absorption_percent": 0.0}, "ground_state": {"method": "r²SCAN+U", "program": "dft", "energy_above_hull_meV_per_atom": 41, "magnetic_order": "ferromagnetic", "kind_of_order_is_decided_in_this_method": false}, "notes_on_the_results": {"notes": ["Every transition is moved up by 1.62 eV, which makes the least direct gap 3.72 eV, as in HSE06. The band gap in HSE06 is 3.54 eV, and without a phonon or the flip of a spin nothing is absorbed between the two.", "The transition across r²SCAN+U's least direct gap, at M, is forbidden or nearly so: its Kane energy 2|p|²/m is under 0.01 eV. The first transition at that point whose mean Kane energy is 1 eV or more lies 1.40 eV higher.", "Direct absorption that is under 1 per μm, but can still matter in a thick piece, begins at the least direct gap of 3.72 eV.", "The polarisations' onsets lie close together: their spread, from where one reaches 1 per μm to where all do, is 0.01 eV.", "Up to 11 eV, the mean ε₂, smoothed by 0.1 eV, has peaks of 0.33 at 4.5 eV, 4.6 at 5.3 eV, 6.1 at 6.8 eV and 3.7 at 9.4 eV.", "The remaining notes are on the crystal's structure and ground state.", "The magnetic order is undecided, since the lowest states are too close to rank with confidence. The spins lie 7.2 Å or more apart and hardly couple, so they would be paramagnetic at all but the lowest temperatures."]}, "run_times": {"this_property": ["HSE06 single point with band energies (18 atoms, 18 k-points, bands at 2 k-points, spin-polarised): 3.0 min on 16 vCPUs (Intel Xeon).", "r²SCAN+U single point with independent-particle optics, 2 runs (18 atoms, 75 k-points, spin-polarised): 52 s (1 k-point for the optics, 60 empty bands) and 6.7 min (125 empty bands, k·p interpolation between the k-points) on 16 vCPUs (Intel Xeon).", "Together these used 2.8 vCPU-hours."]}}